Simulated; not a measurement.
{"formula": "HfRuRhSn", "space_group": "I-4m2", "property": "orbital make-up of the electronic states", "method": {"name": "r²SCAN, with Löwdin's projections of the states", "program": "our DFT code", "known_error": "In our tests on 61 crystals, our DFT code and VASP agreed within 0.05 eV on a centre and 1 point on a share nine times in ten, but another choice of orbitals often changes a share by 10 to 60% of itself, and typically moves a centre by 0.1 eV, or by 0.3 for an early metal's d and 0.7 for a metal's p."}, "notes": ["Our DFT code projects the states on free atoms' orbitals, made orthogonal by Löwdin's method, and our own script averages over energy, so counts and shares are approximate.", "A shell's centre is the mean energy of the middle 80% of its filled states, over all its element's atoms, and its marks are the means around their 10% and 90% points. Its count includes its share of the bonds, so a formally empty shell has one too.", "Energies are from the Fermi level, and states are counted down to −12 eV, or −17 for Hf 5d, Sn 5s and Sn 5p. A shell may have gaps between its marks, so its centre is a mean and needn't be a level. Weight in a distant band can pull a mark far out, and the centre too.", "Densities of states are of both spins, and are converged to about 5%, except beside narrow peaks and in dips. Those at the Fermi level are averaged over about 0.1 eV, so beside a steep edge they take in its tail.", "The rest of the states lies in shells that aren't named, such as most elements' outer s, or in no orbital, as between the atoms. Most metals' empty p shells aren't projected on, so their neighbours' counts and shares take in part of that weight.", "These states are calculated without spin–orbit coupling, which would split Hf 5d and Sn 5p."], "structure": {"cell": {"a": 4.358, "c": 6.99}, "sites": [["Hf", "2a", 0, 0, 0], ["Ru", "2c", 0, 0.5, 0.25], ["Rh", "2d", 0, 0.5, 0.75], ["Sn", "2b", 0, 0, 0.5]], "relaxed_in": "r²SCAN", "starting_structure": "a calculated one from the Alexandria database"}, "values": {"filled_shells": {"Hf 5d": {"electrons_per_atom": 2.9, "centre_eV": -3.28, "lower_mark_eV": -6.5, "upper_mark_eV": -1.2}, "Ru 4d": {"electrons_per_atom": 7.5, "centre_eV": -2.51, "lower_mark_eV": -4.7, "upper_mark_eV": -1.2}, "Rh 4d": {"electrons_per_atom": 8.4, "centre_eV": -3.21, "lower_mark_eV": -4.9, "upper_mark_eV": -1.5}, "Sn 5s": {"electrons_per_atom": 1.2, "centre_eV": -8.98, "lower_mark_eV": -10.0, "upper_mark_eV": -4.1}, "Sn 5p": {"electrons_per_atom": 2.7, "centre_eV": -4.35, "lower_mark_eV": -6.1, "upper_mark_eV": -1.6}}, "states_at_the_fermi_level_per_eV_per_atom": 0.26, "mean_states_per_eV_per_atom_in_ranges_from_the_fermi_level": {"−1.5 to 0 eV": 0.48, "−0.3 to 0 eV": 0.27, "0 to 0.3 eV": 0.29, "0 to 1.5 eV": 0.53}, "shares_at_the_fermi_level_percent": {"Ru 4d": 30, "Rh 4d": 25, "Hf 5d": 21, "Sn 5p": 15, "Sn 5s": 2, "the rest": 8}, "states_at_the_fermi_level_per_eV_per_atom_of_its_element": {"Hf 5d": 0.21, "Ru 4d": 0.31, "Rh 4d": 0.25, "Sn 5s": 0.016, "Sn 5p": 0.15}}, "ground_state": {"method": "r²SCAN", "program": "our DFT code", "energy_above_hull_meV_per_atom": 40, "magnetic_order": "none"}, "notes_on_the_results": {"notes": ["Within 1.5 eV of the Fermi level the density of states, per eV and atom and averaged over about 0.1 eV, is highest (1.57) at the lower end of that range. Within 1.5 eV of the Fermi level it is lowest (0.20) at −0.85 eV.", "The remaining notes are on the crystal's structure and ground state.", "The crystal's relaxation began in space group F-43m with 4 atoms in the primitive cell, and didn't keep that symmetry."]}, "run_times": {"this_property": ["Our DFT code, r²SCAN single point with density of states (4 atoms, 10×10×10 k-mesh, 19×19×19 k-mesh for the density of states): 98 s on 4 vCPUs (Intel Xeon)."]}}